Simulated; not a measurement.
{"formula": "Ba5As2OS", "space_group": "Cmc2_1", "property": "Seebeck coefficient against doping and temperature", "of": {"carriers": "holes"}, "method": {"name": "Boltzmann equation at a constant relaxation time, on HSE06's bands with spin–orbit coupling, as our own script fitted them to its levels and r²SCAN's", "program": "The DFT code and BoltzTraP2 26.3.1", "known_error": "In our tests on 16 doped crystals with gaps under 1 eV in r²SCAN, it missed 66 measured coefficients by 20 μV/K in the median, and nine in ten by under 70. Our checks add no k-points between the lines that a note describes, so a value can occasionally be off by several times what they show, above all where many bands cross near an edge, as in a supercell."}, "notes": ["Each mass is that of one parabolic band with as many holes and the same conductivity or Seebeck coefficient.", "The values without an axis are for grains of all orientations side by side.", "While one sign of carrier conducts, the coefficient depends on how the relaxation time changes with energy, and not on its length. The second set of values has scattering in proportion to the density of states, which in doped crystals missed measurements by more, nearly always falling short, and sometimes had the wrong sign.", "The highest power factor is sought among the dopings of 10¹⁷ to 10²¹ per cm³ that give the coefficient the carriers' own sign, and leave the Fermi level within 0.5 eV of the gap.", "Doping only moves the Fermi level in the static crystal's bands, which is crude at 10²¹ per cm³. Phonon drag and polarons are left out, and whether the crystal can be so doped or so heated isn't calculated."], "caution": "The crystal's structure or ground state is in some doubt; see the notes after the results.", "structure": {"cell": {"a": 4.682, "b": 18.909, "c": 13.19}, "sites": [["Ba", "4a", 0, 0.0054, 0], ["Ba", "4a", 0, 0.137, 0.2252], ["Ba", "4a", 0, 0.1733, 0.5848], ["Ba", "4a", 0, 0.2099, 0.8987], ["Ba", "4a", 0, 0.4635, 0.2482], ["As", "4a", 0, 0.3705, 0.5385], ["As", "4a", 0, 0.3875, 0.9123], ["O", "4a", 0, 0.0427, 0.6739], ["S", "4a", 0, 0.2978, 0.2365]], "relaxed_in": "r²SCAN+rVV10", "starting_structure": "a calculated one from the Alexandria database"}, "values": {"net_doping_per_cm3": [1e+18, 1e+19, 1e+20, 1e+21], "seebeck_coefficient_microvolt_per_K": {"300 K": [414, 222, 76, 20], "600 K": [507, 311, 134, 48], "900 K": [563, 372, 187, 73]}, "seebeck_coefficient_with_scattering_by_density_of_states_microvolt_per_K": {"300 K": [362, 172, 30, -45], "600 K": [445, 249, 72, -50], "900 K": [493, 302, 114, -34]}, "seebeck_coefficient_by_axis_microvolt_per_K": {"a": {"300 K": [414, 223, 77, 17], "600 K": [508, 312, 136, 45], "900 K": [565, 373, 187, 71]}, "b": {"300 K": [411, 219, 64, 70], "600 K": [499, 303, 127, 103], "900 K": [572, 378, 200, 124]}, "c": {"300 K": [413, 222, 76, 3], "600 K": [506, 310, 133, 24], "900 K": [551, 367, 181, 47]}}, "conductivity_over_relaxation_time_1e18_per_ohm_m_s": {"300 K": [0.067, 0.66, 5.5, 16], "600 K": [0.055, 0.54, 4.6, 17], "900 K": [0.041, 0.4, 3.5, 16]}, "conductivity_over_relaxation_time_by_axis_1e18_per_ohm_m_s": {"a": {"300 K": [0.14, 1.4, 12, 35], "600 K": [0.12, 1.2, 9.9, 36], "900 K": [0.09, 0.88, 7.6, 34]}, "b": {"300 K": [0.02, 0.19, 1.5, 5.1], "600 K": [0.015, 0.15, 1.2, 5.5], "900 K": [0.011, 0.11, 0.94, 5.5]}, "c": {"300 K": [0.038, 0.37, 3.1, 9.5], "600 K": [0.031, 0.3, 2.5, 8.6], "900 K": [0.023, 0.22, 1.9, 7.7]}}, "undoped_seebeck_coefficient_microvolt_per_K": {"600 K": -105, "900 K": -143}, "undoped_seebeck_coefficient_with_scattering_by_density_of_states_microvolt_per_K": {"600 K": -196, "900 K": -216}, "undoped_seebeck_coefficient_by_axis_microvolt_per_K": {"a": {"600 K": 73, "900 K": -10}, "b": {"600 K": 357, "900 K": 310}, "c": {"600 K": -542, "900 K": -456}}, "undoped_conductivity_over_relaxation_time_1e18_per_ohm_m_s": {"600 K": 7.5e-05, "900 K": 0.0049}, "undoped_conductivity_over_relaxation_time_by_axis_1e18_per_ohm_m_s": {"a": {"600 K": 0.00014, "900 K": 0.0088}, "b": {"600 K": 1.5e-05, "900 K": 0.00081}, "c": {"600 K": 7.2e-05, "900 K": 0.005}}, "undoped_carriers_of_each_sign_per_cm3": {"600 K": 620000000000000.0, "900 K": 4.8e+16}, "fermi_level_below_the_valence_band_top_eV": {"300 K": [-0.06, 0.01, 0.12, 0.37], "600 K": [-0.18, -0.06, 0.09, 0.35], "900 K": [-0.34, -0.16, 0.04, 0.32]}, "conductivity_mass_in_electron_masses": {"300 K": [0.42, 0.43, 0.51, 1.7], "600 K": [0.51, 0.52, 0.62, 1.7], "900 K": [0.69, 0.7, 0.8, 1.8]}, "seebeck_mass_in_electron_masses": {"300 K": [0.54, 0.54, 0.56, 0.65], "600 K": [0.55, 0.56, 0.56, 0.8], "900 K": [0.6, 0.6, 0.62, 0.84]}, "highest_power_factor_over_relaxation_time_1e10_W_per_m_K2_s": {"300 K": 3.8, "600 K": 8.5, "900 K": 12}, "doping_at_that_power_factor_per_cm3": {"300 K": 3e+19, "600 K": 7e+19, "900 K": 1e+20}, "seebeck_coefficient_at_that_power_factor_microvolt_per_K": {"300 K": 139, "600 K": 163, "900 K": 168}, "gap_of_these_bands_eV": 1.12}, "ground_state": {"method": "r²SCAN+rVV10", "program": "dft", "energy_above_hull_meV_per_atom": 36, "magnetic_order": "none"}, "notes_on_the_results": {"notes": ["The bands are r²SCAN's, corrected by a fit to HSE06's own levels at 36 k-points. Near the edges the fit misses a point that is left out of it by about 2 meV, on average.", "The bands have a gap of 1.12 eV, against a gap of 0.81 eV in r²SCAN with spin–orbit coupling.", "The sums count the calculated bands' states within 1.2 eV of the band edges, with BoltzTraP2's limit on the Fermi function's argument (fd._FD_XMAX) set to 60. For the second set, our script finds the mean squared velocity at each energy in bins of 0.005 meV, on up to eight randomly shifted k-meshes.", "BoltzTraP2 interpolated the bands from 432 k-points that symmetry leaves distinct, and misses further points near the edges by about 2 meV. The crystal's lattice planes lie up to 13.2 Å apart, so each k-point near a band edge was put on a line of 16 across the zone, at right angles to those planes. As a check, the sums were repeated with lines of half as many, and with a Fourier series that is smoother from one line to the next, each time with other random shifts. That changes the given tables of Seebeck coefficients and conductivities by 4% or less, with a coefficient's size taken as at least 86 μV/K and at most 500.", "The undoped values hang on the gap, and the coefficient above all on the assumption that electrons and holes have the same relaxation time. At 600 and 900 K they hold only for a perfect crystal, since a real one's defects can outnumber so few carriers. At 300 K so few carriers cross the gap that they aren't given.", "The remaining notes are on the crystal's structure and ground state.", "At its size, the gap in r²SCAN+rVV10 is typically 20 to 40% too narrow, by our tests, and can be under half the real one."]}, "run_times": {"this_property": ["r²SCAN single point, 2 runs (18 atoms): 26 s (20 k-points) and 51 s (80 k-points) on 4 vCPUs (AMD EPYC).", "r²SCAN single point with band energies, 2 runs (18 atoms, 40 k-points): 23 s (bands at 18 k-points) and 44 s (bands at 66 k-points) on 16 vCPUs (AMD EPYC).", "r²SCAN+SOC single point with band energies, 5 runs (18 atoms, 48 k-points): from 46 s (bands at 4 k-points) to 2.8 min (bands at 39 k-points) on 16 vCPUs (Intel Xeon), summing to 8.5 min.", "Gaussian-process model of a hybrid's correction to the bands, 3 runs: 1 to 2 s each on 4 vCPUs (AMD EPYC), summing to 5 s.", "HSE06+SOC single point with band energies, 4 runs (18 atoms, 10 k-points, light settings): from 4.5 min (bands at 6 k-points) to 8.7 min (bands at 9 k-points) on 32 vCPUs (Intel Xeon), summing to 25 min.", "r²SCAN+SOC single point with band energies, 5 runs (18 atoms, 48 k-points): from 2.1 min (bands at 68 k-points) to 6.1 min (bands at 69 k-points) on 16 vCPUs (Intel Xeon), summing to 21 min.", "BoltzTraP2, band interpolation and Boltzmann transport, 3 runs (18 atoms, 28 bands): from 16 s (228 irreducible k-points) to 18 s (432 irreducible k-points) on 4 vCPUs (Intel Xeon), summing to 52 s.", "Together these used 22 vCPU-hours."]}}